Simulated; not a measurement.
{"formula": "Re6RhPt", "space_group": "P-6m2", "property": "relaxed structure and formation energy", "method": {"name": "r²SCAN", "program": "our DFT code", "known_error": "On alloys and other crystals with few anions or none in our tests, it missed measured formation enthalpies by 0.05 eV per atom and volumes by 1.5% on average. Its competing phases and elements may have used any of our builds. Put on one zero, their energies agreed within 0.13 meV per atom in nine of ten, but about one magnetic run in fifty ended in another state."}, "notes": ["A learned potential took the relaxation's first steps, and DFT finished it. No distortion of lower symmetry was looked for, except any that an order of spins or orbitals brings, so the crystal may be unstable against one.", "The values with spin–orbit coupling rest on a further run, with no atom moved. All the others leave it out. In our tests on six compounds, our DFT code and VASP differed by 0.01 eV per atom on average in the coupling's effect on the formation energy.", "The hull is built from a list of measured and predicted phases of these elements, in the same method. Most of those were relaxed by a learned potential and then loosely by DFT, which in a few left the potential's cell as it was.", "In our tests the cohesive energies of 22 transition metals missed by 0.4 eV per atom on average, and a compound carries its elements' errors in proportion.", "The states at the Fermi level are averaged over about 0.1 eV.", "A label such as Re1 counts that element's sites, in the structure's order.", "The formation energy is relative to hcp Re, fcc Rh and fcc Pt."], "structure": {"cell": {"a": 5.532, "c": 4.387}, "sites": [["Re", "3j", 0.5073, 0.4927, 0], ["Re", "3k", 0.8269, 0.1731, 0.5], ["Rh", "1a", 0, 0, 0], ["Pt", "1d", "1/3", "2/3", 0.5]], "relaxed_in": "r²SCAN", "before_relaxation": {"source": "a calculated one from the Open Quantum Materials Database", "space_group": "P-6m2", "cell": {"a": 5.557, "c": 4.407}, "sites": [["Re", "3j", 0.5077, 0.4923, 0], ["Re", "3k", 0.8266, 0.1734, 0.5], ["Rh", "1a", 0, 0, 0], ["Pt", "1d", "1/3", "2/3", 0.5]]}}, "values": {"formation_energy_eV_per_atom": -0.224, "energy_above_hull_meV_per_atom": 0, "cohesive_energy_eV_per_atom": 7.27, "band_gap_eV": 0.0, "states_at_fermi_level_per_eV_per_atom": 0.51, "unenhanced_sommerfeld_coefficient_mJ_per_K2_per_mol_of_atoms": 1.21, "density_g_per_cm3": 20.21, "volume_Å3_per_atom": 14.54, "magnetic_order": "none", "formation_energy_with_spin_orbit_eV_per_atom": -0.203, "band_gap_with_spin_orbit_eV": 0.0, "states_at_fermi_level_with_spin_orbit_per_eV_per_atom": 0.51, "dimensions_of_bonding": 3, "is_polar": false, "nearest_neighbours_Å": {"Re–Re": 2.65, "Re–Rh": 2.75, "Re–Pt": 2.76}, "neighbours": {"Re1": "8 Re (2 at 2.65, 4 at 2.68 and 2 at 2.89 Å), 2 Pt at 2.76 Å and 2 Rh at 2.77 Å [anticuboctahedron]", "Re2": "8 Re (2 at 2.66, 4 at 2.68 and 2 at 2.87 Å), 2 Rh at 2.75 Å and 2 Pt at 2.77 Å [anticuboctahedron]", "Rh": "12 Re (6 at 2.75 and 6 at 2.77 Å) [anticuboctahedron]", "Pt": "12 Re (6 at 2.76 and 6 at 2.77 Å) [anticuboctahedron]"}, "shortest_distances_of_other_pairs_Å": {"Rh–Pt": 3.87}, "lowest_mixture_of_other_formulas": [{"formula": "Re3Pt", "space_group": "P6_3/mmc", "share_of_atoms": 0.5, "formation_energy_eV_per_atom": -0.268, "structure_is_from": "the Materials Project"}, {"formula": "Re3Rh", "space_group": "P6_3/mmc", "share_of_atoms": 0.5, "formation_energy_eV_per_atom": -0.174, "structure_is_from": "the Materials Project"}], "energy_above_that_mixture_meV_per_atom": -3}, "notes_on_the_results": {"notes": ["Learned potentials relaxed some other structures of this formula and put them higher, and DFT didn't calculate them. The nearest is in space group P4/mmm, and is estimated to lie about 160 meV per atom higher.", "The relaxed crystal is itself among the listed phases, one from OQMD.", "No lower state came from starting with parallel spins."]}, "run_times": {"relaxation_and_ground_state": ["The learned potential PET-MAD, first guess at the structure, which DFT may not use (8 atoms): 14 s on 4 vCPUs (AMD EPYC).", "Our DFT code, r²SCAN single point, 5 runs (8 atoms): from 9 s (392 k-points, light settings) to 17 s (392 k-points, spin-polarised, light settings) on 4 vCPUs (Intel Xeon), summing to 62 s.", "Our DFT code, r²SCAN relaxation (8 atoms, 441 k-points, 4 steps): 21 s on 4 vCPUs (Intel Xeon).", "Our DFT code, r²SCAN relaxation (8 atoms, 891 k-points, 4 steps): 13 s on 16 vCPUs (Intel Xeon).", "Our DFT code, r²SCAN single point with band energies (8 atoms, 441 k-points, bands at 166 k-points): 35 s on 4 vCPUs (Intel Xeon).", "Our DFT code, r²SCAN single point with density of states (8 atoms, 189 k-points, 1,512-point k-mesh for the density of states): 23 s on 4 vCPUs (Intel Xeon).", "Our DFT code, r²SCAN+SOC single point with density of states (8 atoms, 189 k-points, 1,512-point k-mesh for the density of states): 22 s on 16 vCPUs (Intel Xeon).", "Together these used 20 vCPU-minutes."]}}